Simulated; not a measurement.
{"formula": "CrTiF6", "space_group": "C2/m", "property": "effective masses", "method": {"name": "r²SCAN+U without spin–orbit coupling or phonons, as the bare bands' conductivity masses, averaged over each edge's carriers at 300 K", "program": "The DFT code and BoltzTraP2 26.3.1"}, "notes": ["A carrier's mass is the harmonic mean over directions.", "The distance to the next band is the least at one k-point, among the states within 0.1 eV of the edge.", "A density-of-states mass is that of one band with both spins which would hold as many carriers.", "The moments are held in their order, which a real crystal may have lost at 300 K. Another order, even of nearly the same energy, can halve or double a heavy mass.", "Values are capped at 50 mₑ. A heavier mass is only rough, and the interpolation's noise can make it far too light.", "These masses can depend strongly on the U, and with the same U two codes differed by a quarter in one of our tests. Real carriers in such a crystal may hop as small polarons, which are left out.", "Coordinates of k are in the reciprocal axes of the conventional cell.", "The remaining notes are on the crystal's structure and ground state.", "In our tests on five chlorides and bromides, the gap in r²SCAN with a U was up to 1.5 eV too narrow. We have tested no fluoride, whose gap may be several eV too narrow.", "r²SCAN+U can choose the wrong magnetic order, or give one to a crystal that really has none."], "caution": "Some of these results are doubtful; see the notes after them.", "values": {"electron_mass_mₑ": 1.4, "electron_masses_by_direction_mₑ": {"along b": 0.9, "along c": 1.0, "normal to the bc plane": "over 50"}, "electron_density_of_states_mass_mₑ": 2.2, "effective_density_of_conduction_states_at_300_K_per_cm3": 8.2e+19, "conduction_bottom_at": "Γ", "distance_to_the_next_conduction_band_of_its_spin_eV": 0.42, "distance_to_the_conduction_bottom_of_the_other_spin_eV": 0.89, "hole_mass_mₑ": 11, "hole_masses_by_direction_mₑ": {"at 2° from the normal to the bc plane": 4.4, "along b": 42, "at 2° from c": 44}, "hole_density_of_states_mass_mₑ": 16, "effective_density_of_valence_states_at_300_K_per_cm3": 1.6e+21, "valence_top_at": "zone-boundary point k = (0, 0, 0.5)", "distance_to_the_next_valence_band_of_its_spin_eV": 2.11, "distance_to_the_valence_top_of_the_other_spin_eV": "over 3"}, "structure": {"cell": {"a": 9.042, "b": 5.544, "c": 5.129, "beta": 125}, "sites": [["Cr", "2a", 0, 0, 0], ["Ti", "2d", 0, 0.5, 0.5], ["F", "4i", 0.2446, 0, 0.3665], ["F", "8j", 0.0582, 0.2441, 0.8089]], "relaxed_in": "r²SCAN+U (U = 1 eV on Cr and 1.4 eV on Ti)", "starting_structure": "a calculated one from the Alexandria database"}, "ground_state": {"method": "r²SCAN+U", "program": "dft", "energy_above_hull_meV_per_atom": 3, "magnetic_order": "ferromagnetic", "kind_of_order_is_decided_in_this_method": false}, "notes_on_the_results": {"notes": ["Electrons, whose edge lies at Γ: 0.90 mₑ along b, 1.01 along c and 100 normal to the bc plane, with a harmonic mean of 1.42. Their density-of-states mass, that of one band with both spins which would hold as many carriers as all their valleys do, is 2.20 mₑ. At the edge's own wavevector, the next band of its spin lies 0.51 eV higher. Among the states within 0.1 eV of the edge, that vertical distance falls to about 0.42 eV. The other spin's edge lies about 0.89 eV higher.", "Holes, whose edge lies at the zone-boundary point k = (0, 0, 0.5): 4.36 mₑ at 2° from the normal to the bc plane, 41.9 along b and 44.3 at 2° from c, with a harmonic mean of 10.9. Their density-of-states mass, that of one band with both spins which would hold as many carriers as all their valleys do, is 16.0 mₑ. At the edge's own wavevector, the next band of its spin lies 2.26 eV lower. Among the states within 0.1 eV of the edge, that vertical distance falls to about 2.11 eV. The other spin's edge lies about 4.30 eV lower.", "The gap of these bands, 1.24 eV, is well under HSE06's, 2.48, but HSE06 can overstate the gaps of such compounds, so either may be the nearer.", "The remaining notes are on the crystal's structure and ground state.", "Started from a learned potential's guess instead, DFT relaxes the crystal into another form, with space group P-1 and 12.51 Å³ per atom, which is 5 meV per atom lower, and which the energy above the hull doesn't count."], "on_the_method": {"known_error": "We have no test on magnets or on bands as narrow as its holes', whose masses depend strongly on the functional and the U, and whose real carriers often hop as small polarons."}}, "run_times": {"this_property": ["r²SCAN+U single point with band energies, 6 runs (8 atoms, 384 k-points, spin-polarised): from 10 s (bands at 1 k-point) to 17 s (bands at 320 k-points) on 16 vCPUs (AMD EPYC), summing to 89 s.", "BoltzTraP2, band interpolation and Boltzmann transport (8 atoms, 2 bands, 672 irreducible k-points): 12 s on 4 vCPUs (AMD EPYC).", "Together these used 25 vCPU-minutes."]}}